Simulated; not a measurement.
{"film": "amorphous In–Ga–Zn oxide (In:Ga:Zn = 10:1:1)", "defect": "one Cl in place of an O", "series": "Cl atoms in place of O in amorphous In–Ga–Zn oxide (In:Ga:Zn = 10:1:1), from site to site", "method": "Plane-wave PAW DFT in our DFT code, at the one k-point (¼, ¼, ¼) and at the film's own fixed lattice. r²SCAN found the structures, with the middle of a smooth cutoff at 330 eV in the searches and then at 540 eV. HSE06, DD-PBE0 and HISS are single points at those structures, at 510 eV. DD-PBE0 has 1/ε∞ = 0.25 of exact exchange, by the film's calculated ε∞, and HISS is a double range-separated hybrid. An even number of electrons was relaxed without spin, and then tested for a lower magnetic state in r²SCAN, but not in the hybrids. \"HSE06, relaxed\" is no single point, but has each structure converged again in HSE06. At each charge DFT relaxed starting structures about the site. Where a first round of those gave a form of the wanted sort, with an even number of electrons, a learned potential proposed more. The lowest form of that sort was taken, which needn't be the lowest in the cell. Where hops were searched, it then settled, step by step, into any lower minimum that it reaches with its charge kept, either over less than 0.2 eV or, if that minimum is no hop away, by a way no higher than its lowest hop. The film wasn't annealed about it. At +1 it's the ion Cl⁻ at the chosen O's site, or within 2.5 Å of it. At −1, r²SCAN searched for a form that traps two further electrons on metals, of which one lies within 4.2 Å of that site or of the ion. Where there is none, or the level (+1/−1) lies over the conduction edge, it's a shallow donor as far as this search shows, and any such trap is at most metastable. Its starts had the ion at or beside its site, so that form and level are for an ion that has had no time to diffuse away. Parting into a neutral vacancy and a distant ion is often lower, and is estimated apart, where both were calculated. That adds the vacancy's formation energy to that of the added ion that is its cell's lowest in r²SCAN, with no interaction or barrier. Charge 0 wasn't searched, since all three traps of one electron that we tested gave it to the band in a larger cell. A formation energy has the Fermi level at the same method's conduction edge, counts Cl from ½Cl₂ and O from ½O₂ at rest, and has Kumagai and Oba's correction for a charge's images. A level (q/q′) is the Fermi level at which those charges' lowest forms tie. Unless they say otherwise, levels are counted from the same method's conduction edge in the perfect cell, with its atoms at rest, so a positive one is in the band. The valence edge is that cell's highest filled level, and a level under it means that the holes would rather be in the band. Two charges' forms may lie at different places, and what is calculated from both then includes the energy of that move. The edges are from a 2×2×2 mesh through Γ. Electrons that spread over more than a quarter of the atoms are the band's, and give no value. Atoms' charges and spins, lengths and harmonic wavenumbers are r²SCAN's, the last with all but the defect's own atoms held. A free energy adds the ideal gases, those atoms' modes and an O₂'s spin states, less the chosen O's three modes for each O of the film that those atoms include or replace, and no other change in the film's vibrations or edges. To see whether the glass itself had relaxed, each of r²SCAN's forms was undone and relaxed, which can miss a gain. A form one hop away wasn't, and may include one. It's the end of a hop that was recorded, and others may end lower. In, Ga and Zn count as bonded to O, F or N within 2.65, 2.35 and 2.5 Å, and to Cl within 0.35 more. Two anions are bonded within 2.1 Å, or 2.3 with Cl. A metal's count of O leaves out an added O₂. Its bond to O is broken or made if it passes that length by 0.15 Å on both sides. Coordinates are in Å from the middle of the defect's anions, or from the O that has most of a lone hole, as are a form's distances to the chosen site and to other forms. The film's change leaves out any atom that is added or taken out, with its bonds.", "film's_making": "The film is modelled by 7 cubic, periodic and stoichiometric cells of 177 atoms, with no surface and no hydrogen of their own. A learned potential cooled each from a melt, at 30 K/ps from 1,900 to 700 K, at no pressure. Most compositions were cooled more slowly, but those like this one then tend to crystallise. 1 more of this film's cells was dropped for beginning to crystallise. r²SCAN relaxed the cells to zero pressure, though a cube keeps a shear stress of about 1 GPa, and aged them: it put a vacancy (neutral, and +2) or a proton at each O, or a hydride beside each metal atom, relaxed, undid that and relaxed again, and kept any form that was over 0.04 eV lower with no O–O or metal–metal bond. A wider search can still find lower ones. A sputtered or ALD film isn't made so, and its structure may differ.", "known_errors": "At 30 sites of ten such defects in three compositions, r²SCAN's search was repeated with up to twice the starts and other random shakes. Of their 55 forms, 51 kept their energy within 0.05 eV. The other four differed by 0.3 to 0.5 eV (20 to 35% of r²SCAN's mean gap), two each way, so a search can miss a lower form. The two that fell were among the five traps beside F or Cl, so the level (+1/−1) may well be too high, there by 0.15 eV. In cells four times as large, relaxed again in r²SCAN at the lower cutoff and with no new search, 55 formation energies moved by 0.13 eV, and 39 levels by 0.12 (root mean squares; both about 9% of that gap). Those of charged added O, of two holes and of two trapped electrons moved by up to 0.5. At the same structures, 16 r²SCAN levels differed in VASP by 0.04 eV, and 47 formation energies by 0.08 (root mean squares; 3 and 6% of that gap). At 15 sites this defect's formation energy at +1 was higher there, by 0.13 eV (9%) on average, for a reason that we haven't traced. From each method's conduction edge, 27 two-electron levels of added O, and of N, F or Cl in an O's place, lay on average 0.60 eV higher in r²SCAN than in the RPA with G₀W₀'s edge, and 0.42 higher in HSE06 (20 and 14% of G₀W₀'s gap). DD-PBE0's and HISS's differed from the RPA's by 2 and 4% of it (root mean squares).", "lab_check": "No energy or level of this defect in an amorphous film was compared with a measurement, so those and their trends with composition are unchecked. In crystals, the enthalpies of making ZnCl₂, GaCl₃ and InCl₃ from their metals' oxides and Cl₂, with O₂ given off, were compared with measured ones, at 298 K and with r²SCAN's harmonic modes. HSE06's were 0.06 eV off for each Cl (a root mean square; 25% of these small enthalpies), within our bar of 0.2 eV, r²SCAN's 28%, DD-PBE0's 24% and HISS's 9%. HSE06's changes between metals were off by 12% of the measured changes, within our bar of 50%. None has dispersion, which would lower these open crystals, so errors may cancel there. HSE06's gap of amorphous InGaZnO₄ is 21% under measured ones, and DD-PBE0's and HISS's are 8 to 9% over.", "cell": {"atoms": "In60 Ga6 Zn6 O105", "side_Å": 13.35, "film's_density_g/cm³": 6.57}, "site": "cell 5, site 176 (In2Ga), an O that was chosen at random, apart from its cell's others", "that_O_in_the_perfect_film": {"its_metals_(and_how_many_O_each_has)": "Ga at 1.84 Å (4 O), In at 2.04 Å (5 O), In at 2.14 Å (6 O)", "Bader_charge_e": -1.32, "electron's_potential_energy_over_the_mean_at_O_eV": -0.19, "atoms_within_3.5_Å_of_it_xyz": "O 0.00 0.00 0.00; Ga 1.10 -0.52 -1.38; In -1.92 -0.39 0.59; In 1.32 1.23 1.16; O 2.56 0.15 -0.47; O -1.20 -2.21 1.48; O 0.70 -0.04 2.86; O 0.64 0.49 -2.90; O -2.70 1.45 -0.10; O -0.33 2.49 1.82; In 0.78 -2.06 2.20; O 0.83 -2.20 -2.11; In -1.52 3.11 0.09; O 2.50 -2.28 0.84"}, "cell's_gap_eV": {"r²SCAN": 0.99, "HSE06": 2.01, "DD-PBE0": 2.7, "HISS": 2.91, "HSE06, relaxed": 2.12}, "calculated_static_permittivity_in_the_correction": 14.6, "charges": [{"charge": "+1", "starting_structures": "35", "it_is": "a chloride ion", "its_anions": [{"atom": "Cl", "its_metals_(and_how_many_O_each_has)": "In at 2.45 Å (4 O), In at 2.78 Å (5 O)", "Bader_charge_e": -0.66}], "from_the_chosen_site_Å": 0.92, "film's_change": {"furthest_move": "Ga by 1.69 Å", "move_over_0.5_Å": "1 Ga, 4 O and 1 In", "bonds_broken": "1 In–O and 1 Ga–O", "bonds_made": "2 In–O and 2 Ga–O"}, "atoms_within_3.5_Å_xyz": "Cl 0.00 0.00 0.00; In -1.85 -0.59 1.50; In 1.63 1.04 1.99; O 2.90 -0.13 0.58; O 1.28 -2.52 -1.21; O -2.63 1.30 0.93; O 1.50 0.55 -2.69; Ga 2.61 -1.82 -0.19; In 0.57 -1.28 -2.96; In -1.31 2.90 0.92; O 0.09 3.31 -0.58; O -0.90 -2.34 2.26; O -0.04 2.27 2.63", "its_own_atoms'_wavenumbers_cm⁻¹": [279, 140, 133], "formation_energy_eV": {"r²SCAN": 1.02, "HSE06": 1.39, "DD-PBE0": 1.68, "HISS": 1.96, "HSE06, relaxed": 1.41}, "of_which_the_images'_correction_in_r²SCAN_eV": 0.07, "to_add_for_a_free_energy_eV": {"against": "1 bar of Cl₂ and 0.2 bar of O₂"}}, {"charge": "−1", "starting_structures": "44, of which 29 shared their charge with a band, or had no bond to hold it", "it_is": "a chloride ion, with two electrons trapped near it", "its_anions": [{"atom": "Cl", "its_metals_(and_how_many_O_each_has)": "In at 2.61 Å (5 O), In at 2.75 Å (5 O)", "Bader_charge_e": -0.71}], "trapped_electrons": {"of_the_highest_filled_level": "Ga with 3 O has 19% (and gains 0.57 e), In with 4 O has 17% (and gains 0.54 e)", "closest_of_those_metals": "Ga–In at 2.65 Å, against 3.92 in the perfect film"}, "from_the_chosen_site_Å": 1.84, "film's_change": {"furthest_move": "Ga by 1.81 Å", "move_over_0.5_Å": "2 Ga, 2 In and 7 O", "bonds_broken": "3 In–O and 1 Ga–O", "bonds_made": "3 In–O and 2 Ga–O"}, "atoms_within_3.5_Å_xyz": "Cl 0.00 0.00 0.00; In 1.30 -0.60 -2.19; In -2.52 1.04 -0.38; O 2.14 -2.01 -0.43; O -1.88 1.81 1.46; Ga 2.61 -1.38 1.25; In -2.05 -0.06 2.51; O -2.59 -0.46 -1.94; O 2.27 1.23 -2.06; O -3.15 -0.66 0.83; O -1.72 2.42 -1.64", "its_own_atoms'_wavenumbers_cm⁻¹": [230, 138, 96], "trapped_electrons'_Kohn–Sham_level_from_the_conduction_edge_eV": {"r²SCAN": -0.26, "HSE06": -0.83, "DD-PBE0": -1.48, "HISS": -1.39, "HSE06, relaxed": -0.94}, "formation_energy_eV": {"r²SCAN": 2.47, "HSE06": 2.59, "DD-PBE0": 2.28, "HISS": 2.55, "HSE06, relaxed": 2.54}, "of_which_the_images'_correction_in_r²SCAN_eV": 0.06, "to_add_for_a_free_energy_eV": {"against": "1 bar of Cl₂ and 0.2 bar of O₂"}}], "between_the_charges'_forms_in_r²SCAN_Å": {"+1 and −1": 1.1}, "levels_from_the_conduction_edge_eV": {"(+1/−1)": {"r²SCAN": 0.73, "HSE06": 0.6, "DD-PBE0": 0.3, "HISS": 0.29, "HSE06, relaxed": 0.56}}, "stablest_of_these_charges_at_the_conduction_edge,_before_any_hop": {"r²SCAN": "+1", "HSE06": "+1", "DD-PBE0": "+1", "HISS": "+1", "HSE06, relaxed": "+1"}, "those_methods_agree_on_it": true, "formation_energy_of_this_site's_bare_vacancy,_before_any_settling_elsewhere,_by_charge_eV": {"+2": {"r²SCAN": 2.85, "HSE06": 2.9, "DD-PBE0": 3.52, "HISS": 3.98, "HSE06, relaxed": 2.96}, "0": {"r²SCAN": 3.25, "HSE06": 3.02, "DD-PBE0": 3.03, "HISS": 3.4, "HSE06, relaxed": 3.03}}, "energy_of_filling_it_from_½Cl₂,_with_electrons_at_the_conduction_edge_eV": {"from charge 0 to +1": {"r²SCAN": -2.24, "HSE06": -1.63, "DD-PBE0": -1.34, "HISS": -1.44, "HSE06, relaxed": -1.62}, "from charge +2 to +1": {"r²SCAN": -1.84, "HSE06": -1.51, "DD-PBE0": -1.84, "HISS": -2.02, "HSE06, relaxed": -1.55}}, "if_it_parts_into_that_vacancy_and_a_distant_ion": {"added_ions_compared_in_this_cell": 1, "formation_energy_of_the_lowest_at_−1_eV": {"r²SCAN": -1.01, "HSE06": -0.88, "DD-PBE0": -1.21, "HISS": -1.59, "HSE06, relaxed": -0.92}, "its_sum_with_the_neutral_vacancy's_eV": {"r²SCAN": 2.24, "HSE06": 2.14, "DD-PBE0": 1.82, "HISS": 1.81, "HSE06, relaxed": 2.11}, "that_sum_over_the_searched_form_at_−1_eV": {"r²SCAN": -0.23, "HSE06": -0.45, "DD-PBE0": -0.46, "HISS": -0.74, "HSE06, relaxed": -0.43}, "level_(+1/−1)_with_that_sum,_from_the_conduction_edge_eV": {"r²SCAN": 0.61, "HSE06": 0.38, "DD-PBE0": 0.07, "HISS": -0.07, "HSE06, relaxed": 0.35}}, "notes": ["At charge −1 the ion lies 1.8 Å from its site, so that form may be better seen as an added ion near a neutral vacancy.", "At charge +1, the film doesn't go back once the defect is undone, but in r²SCAN stays 0.40 eV over where it began.", "At charge −1, in r²SCAN, the highest filled level lies over the conduction edge or within 0.3 eV of it, so in a larger cell the band may take its electrons.", "At charge −1, the film doesn't go back once the defect is undone, but in r²SCAN stays 0.38 eV over where it began.", "In r²SCAN, HSE06, DD-PBE0, HISS and relaxed HSE06 it's a shallow donor here, unless the ion can leave its site behind, and this form at −1 is at most metastable."], "note_on_the_runs": "A run of rough relaxations has up to four, with the time of all and the steps of the longest.", "run_times": ["rough r²SCAN relaxations of a search, in our DFT code, 38 runs (177 atoms): 138 to 1,523 s each on 4 vCPUs (AMD EPYC, Intel Xeon).", "relaxations with a learned potential, and not DFT (177 atoms): 8 s on one shared H100.", "r²SCAN relaxation and single point, in our DFT code, 4 runs (177 atoms): 234 to 538 s each on 8 vCPUs (AMD EPYC, AMD EPYC 9755).", "single points in HSE06, DD-PBE0, HISS, with the search for lower states, in our DFT code, 2 runs (177 atoms): 70 to 76 s each on one H100.", "HSE06 relaxation and single point, in our DFT code, 2 runs (177 atoms): 27 s each on one H100.", "r²SCAN force constants by finite differences, in our DFT code, 3 runs (177 atoms): 199 to 348 s each on 8 vCPUs (AMD EPYC, AMD EPYC 9755).", "the molecule Cl₂ in each method, with its modes, in our DFT code (2 atoms): 186 s on 8 vCPUs (Intel Xeon).", "the molecule O₂ in each method, in our DFT code (2 atoms): 82 s on one H200.", "rough r²SCAN relaxations of a search, in our DFT code (177 atoms): 34 s on 8 vCPUs (AMD EPYC).", "r²SCAN relaxation and single point, in our DFT code (177 atoms): 12 s on one H200.", "single points in HSE06, DD-PBE0, HISS, with the search for lower states, in our DFT code (177 atoms): 42 s on one H200.", "HSE06 relaxation and single point, in our DFT code (177 atoms): 22 s on one H200.", "single points in r²SCAN, HSE06, DD-PBE0, HISS, with the search for lower states, in our DFT code (177 atoms): 136 s on one H200.", "single points in HSE06, with the search for lower states, in our DFT code (177 atoms): 42 s on one H200."]}